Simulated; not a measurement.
{"formula": "Zn2Sn2As3P", "space_group": "C2", "property": "vacancy", "of": {"defect": "Zn vacancy", "charge": 0}, "method": {"name": "r²SCAN+rVV10 supercell, relaxed in a fixed cell", "program": "dft", "known_error": "In 25 pure metals the vacancy's energy was 0.3 eV from the measured one on average and up to 1.1 eV off, and five vacancies other than O's in compounds with a gap were 0.2 to 1.1 eV too low; no alloy or metallic compound was checked, and of magnetic compounds only two oxides, whose O vacancies were 0.3 and 0.9 eV too high."}, "notes": ["It is in a supercell of 64 atoms that repeats every 11.6 Å.", "In the compound the chemical potential of Zn is at most its element's, and wherever it is lower, the vacancy costs less by as much.", "This functional tends to spread holes that may really be localised, with a distortion and a deep level, and no starting structure was made to localise a single one.", "Only the neutral defect was calculated, though in a crystal with a gap a charged one may cost less.", "The values leave out spin–orbit coupling."], "caution": "Some of these results are doubtful; see the notes after them.", "values": {"formation_energy_with_its_atom_put_in_its_element_eV": 2.44, "the_same_with_no_atom_moved_eV": 2.95, "element_as": "hcp Zn (space group P6_3/mmc)", "change_of_net_moment_muB": 0.0}, "structure": {"cell": {"a": 12.968, "b": 5.792, "c": 5.775, "beta": 116.44}, "sites": [["Zn", "4c", 0.1206, 0, 0.8604], ["Sn", "4c", 0.1244, 0.4877, 0.3776], ["As", "2a", 0, 0.7662, 0], ["As", "4c", 0.2499, 0.7416, 0.7769], ["P", "2b", 0, 0.2252, 0.5]], "relaxed_in": "r²SCAN+rVV10", "starting_structure": "a calculated one from the Open Quantum Materials Database"}, "ground_state": {"method": "r²SCAN+rVV10", "program": "dft", "energy_above_hull_meV_per_atom": 2, "magnetic_order": "none"}, "notes_on_the_results": {"notes": ["Relaxing moves the nearest atoms: 1 P by 0.17 Å inwards; 3 As by 0.27 Å inwards on average. The distances that shorten by 0.4 Å or more, to under 3.6 Å, are 1 As–As from 3.88 to 3.43 Å and 2 As–As from 4.00 to 3.55 Å.", "The crystal's gap in r²SCAN+rVV10 is 0.58 eV, and the vacancy leaves 2.0 holes in the valence band or near it. Electrons or holes crowd the band of so small a cell, and an estimate of that, 0.24 eV, has been taken off the energy. Even so, the vacancy's energy can lie 0.5 eV from a lone one's.", "A learned potential (PET-OMat) gave DFT its first guess, and found no other low minimum by pushing the atoms around this vacancy. Four further starting structures for DFT had a new bond between two of the vacancy's anions. Those gave no clearly lower form.", "The remaining notes are on the crystal's structure and ground state.", "At its size, the gap in r²SCAN+rVV10 is typically 20 to 40% too narrow, by our tests, and can be under half the real one."]}, "run_times": {"this_property": ["The learned potential PET-OMat, relaxations of a supercell with a vacancy (63 atoms, 1 defect position): 28 s on 16 vCPUs (AMD EPYC).", "r²SCAN+rVV10 relaxation in a fixed cell, 5 runs (6 k-points): from 29 s (63 atoms, 4 steps) to 58 s (63 atoms, 7 steps) on 16 vCPUs, summing to 3.6 min.", "r²SCAN+rVV10 relaxation in a fixed cell (63 atoms, 6 k-points, 9 steps): 7 s on one H100 GPU.", "r²SCAN+rVV10 single point, 7 runs: from 13 s (8 atoms, 48 k-points) to 3.7 min (63 atoms, 6 k-points, spin-polarised) on 4 vCPUs, summing to 13 min.", "r²SCAN+rVV10 single point (63 atoms, 6 k-points, spin-polarised): 5 s on one H100 GPU.", "r²SCAN+rVV10 single point, 6 runs (63 atoms): from 37 s to 2.6 min (both of those: 6 k-points, spin-polarised) on 16 vCPUs, summing to 9.6 min.", "Together these used 4.5 vCPU-hours and 12 s of an H100.", "Its runs, timed or not, include those on the perfect crystal, but not any shared ones behind its element's energy."]}}